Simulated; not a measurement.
{"formula": "LaGe", "space_group": "Cmcm", "property": "phonon-limited electrical resistivity", "method": {"name": "Harmonic phonons and their coupling to the electrons by linear response in r²SCAN, without spin–orbit coupling, and then the Boltzmann equation, whose result our own script scales to the converged plasma energy", "program": "dft", "known_error": "In our tests it gave 0.35 to 1.6 times the measured resistivities of 37 compounds, and typically 0.85 times."}, "notes": ["The mesh of phonons stands for a supercell 12 Å wide. The electrons' smearing of 0.4 eV, with which the phonons were calculated, can hide a weak charge-density wave. For the sums over the Fermi surface, the phonons and their coupling were interpolated onto a much denser mesh.", "The resistivity that is given without an axis is the inverse of the conductivity's mean over directions, the mean free path is a mean too, and the plasma energy a root mean square.", "In our tests on 20 superconductors, λ in r²SCAN was typically 1.5 times the value inferred from experiment."], "caution": "Some of these results are doubtful; see the notes after them.", "values": {"resistivity_300K_microohm_cm": 66, "resistivity_by_axis_300K_microohm_cm": {"a": 89, "b": 54, "c": 64}, "resistivity_rise_300K_percent_per_K": 0.35, "resistivity_77K_microohm_cm": 12, "resistivity_of_8nm_wire_along_best_of_three_axes_300K_microohm_cm": 68, "current_weighted_mean_free_path_300K_nm": 3.5, "drude_lifetime_300K_fs": 8.5, "electronic_thermal_conductivity_by_wiedemann_franz_300K_W_per_m_K": 11, "plasma_energy_eV": 3.0, "plasma_energy_by_axis_eV": {"a": 2.5, "b": 3.2, "c": 3.1}, "root_mean_square_fermi_speed_1e6_m_per_s": 0.38, "states_of_both_spins_at_fermi_level_per_eV_per_atom": 0.62, "electron_phonon_coupling_lambda": 0.48, "transport_electron_phonon_coupling": 0.5, "phonon_energy_below_which_half_of_the_transport_coupling_lies_meV": 13, "phonon_energy_below_which_half_of_the_resistivity_at_77K_lies_meV": 12}, "measured": ["Measured on LaGe (Pnma): resistivity 67 μΩ cm (298 K)."], "structure": {"cell": {"a": 4.582, "b": 13.888, "c": 6.773}, "sites": [["La", "4c", 0, 0.0465, 0.25], ["La", "4c", 0, 0.7736, 0.25], ["Ge", "8f", 0, 0.4005, 0.0566]], "relaxed_in": "r²SCAN", "starting_structure": "a measured one from the Crystallography Open Database"}, "ground_state": {"method": "r²SCAN", "program": "dft", "energy_above_hull_meV_per_atom": 0, "magnetic_order": "none"}, "notes_on_the_results": {"notes": ["In μΩ cm, the resistivity is 1207 times the transport coupling, λ_tr, over the square of the plasma energy in eV, times 0.97 for how fully 300 K excites the phonons, and times 0.98 for the rest: the current favours the states that scatter least, and the bands change within kT of the Fermi level. The rise with temperature and the value at 77 K are by Ziman's formula, which at 77 K lay 10 to 80% above the full Boltzmann equation in our tests.", "The wire is a square one along b, the best of three directions at right angles, whose walls scatter every electron diffusely. Wires in other directions may differ: in our two tests on cubic metals, they gave up to 7% more in NiAl, and about twice as much in ReO₃.", "The mean free path isn't scaled to the converged plasma energy, and its convergence with the mesh for the Fermi surface wasn't checked. With an eighth of the points on the mesh for the Fermi surface, the resistivity comes out 1% lower, and the wire's differs by 1%. The full mesh's density of states is within 3% of the converged one. The phonons' own mesh wasn't refined. At q = (0, 0, 0.5), q = (0, 1, 0), q = (0.5, 0.5, 0) and q = (0.5, 0.5, 0.5) in the reciprocal axes of the cell that is given, where a distortion would double the primitive cell, the phonons are merely interpolated, so an instability there could be missed."]}, "run_times": {"this_property": ["r²SCAN single point, 2 runs (8 atoms): 6 s (48 k-points) and 20 s (432 k-points) on 4 vCPUs (AMD EPYC).", "r²SCAN relaxation (8 atoms, 200 k-points, 3 steps): 8 s on 16 vCPUs (AMD EPYC).", "r²SCAN DFPT electron–phonon coupling with its ground state, Boltzmann resistivity and Eliashberg equations (8 atoms, 162 k-points, 6-point q-mesh, 3,072-point fine k- and q-mesh): 55 min on 60 vCPUs (Intel Xeon).", "Together these used 55 vCPU-hours."]}}